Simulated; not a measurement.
{"material": "amorphous Al₅₇Si₃₆P₇ oxide", "nominal_atomic_percent": {"Al": 20.73, "O": 63.64, "P": 2.55, "Si": 13.09}, "how_its_cells_were_made": "The learned potential PET-MAD-S 1.6 cooled 6 melts of about 99 atoms (starting temperature 3800 to 4400 K) at 84 to 97 K/ps, with its pressure corrected to DFT's, to 45% of their starting temperature, and then to 300 K in a few ps. VASP, in r²SCAN+rVV10 without spin, then relaxed each glass's atoms and volume at 0 K. Springs kept the hot anions from pairing. So fast a quench leaves more disorder than a real glass has, and the composition may really crystallise or unmix.", "cell": "Number 3 of 6. One cell's values scatter about the glass's.", "atoms_in_the_cell": {"Al": 21, "O": 65, "P": 3, "Si": 13}, "structure": {"method": "A learned potential's quench, last relaxed in r²SCAN+rVV10 by our DFT code.", "cubic_cell_side_angstrom": 10.92, "positions_angstrom": {"Al": [[8.78, 2.13, 2.13], [8.46, 4.76, 6.28], [5.63, 0.16, 8.32], [7.3, 9.53, 6.23], [10.92, 8.99, 0.61], [0.83, 6.89, 2.3], [8.7, 7.82, 2.66], [2.68, 0.18, 7.46], [9.45, 7.55, 7.89], [8.64, 1.19, 7.0], [4.09, 2.45, 8.77], [6.76, 5.62, 3.71], [6.06, 1.21, 0.44], [5.93, 3.39, 4.41], [2.95, 7.36, 10.87], [4.54, 4.42, 6.85], [7.22, 6.15, 9.33], [10.9, 6.03, 5.87], [5.48, 8.95, 1.56], [0.02, 3.11, 0.34], [3.12, 2.2, 5.18]], "O": [[6.83, 10.29, 4.68], [1.41, 5.48, 6.62], [4.7, 1.49, 1.37], [2.45, 7.67, 9.22], [1.49, 7.67, 0.83], [7.47, 5.04, 7.91], [5.55, 1.29, 9.68], [3.61, 3.27, 10.25], [0.09, 10.05, 5.44], [5.54, 3.42, 8.05], [10.84, 7.48, 4.97], [1.97, 9.56, 7.73], [0.57, 10.3, 1.57], [6.48, 10.45, 0.97], [0.26, 7.8, 7.94], [0.43, 3.42, 7.96], [4.78, 9.58, 8.6], [6.6, 1.8, 4.4], [5.68, 6.93, 9.13], [2.24, 7.06, 3.31], [8.2, 0.65, 2.9], [1.74, 3.07, 5.67], [8.93, 8.91, 3.99], [10.18, 1.03, 7.7], [4.86, 6.0, 6.4], [6.9, 9.12, 9.88], [6.19, 8.29, 6.56], [8.07, 2.9, 6.91], [7.25, 8.25, 1.54], [7.07, 4.94, 10.62], [7.19, 0.07, 7.4], [8.58, 7.21, 9.3], [3.13, 3.81, 7.75], [9.46, 6.11, 6.9], [0.61, 9.31, 9.85], [1.89, 1.35, 8.45], [7.86, 2.8, 9.4], [10.23, 7.8, 1.85], [2.05, 1.56, 1.41], [2.43, 0.52, 5.72], [9.2, 9.69, 0.3], [10.85, 1.91, 10.06], [4.28, 8.75, 2.7], [0.05, 5.33, 2.67], [6.09, 7.1, 4.24], [3.54, 1.88, 3.59], [9.88, 4.76, 5.01], [10.49, 1.93, 1.69], [7.09, 4.62, 5.19], [0.84, 0.92, 3.7], [8.82, 3.54, 3.07], [3.32, 3.77, 1.71], [9.43, 3.95, 0.39], [1.4, 4.19, 0.17], [8.98, 8.82, 6.57], [8.74, 0.79, 5.3], [5.84, 4.36, 3.0], [3.41, 5.67, 0.11], [3.87, 8.11, 5.21], [8.43, 6.1, 3.15], [4.56, 3.25, 5.53], [4.57, 8.35, 0.07], [2.17, 9.59, 3.89], [4.24, 1.04, 7.58], [7.45, 2.34, 0.88]], "P": [[1.32, 8.59, 8.71], [2.92, 4.24, 0.29], [7.58, 0.65, 4.3]], "Si": [[9.99, 8.82, 5.19], [0.34, 1.87, 8.54], [5.43, 8.44, 9.52], [0.76, 0.84, 2.08], [3.15, 8.3, 3.77], [5.25, 7.36, 5.62], [7.68, 9.4, 0.35], [3.44, 2.14, 2.04], [1.63, 3.95, 7.0], [7.15, 3.48, 8.14], [9.62, 4.88, 3.39], [7.95, 3.63, 10.82], [1.37, 10.69, 4.69]]}}, "density": {"method": "The volume that VASP's r²SCAN+rVV10 gave after the learned potential's quench.", "known_error": "It was 4% from the measured density (root mean square) in 45 oxide glasses and dense films.", "g_per_cm3": 2.63}, "thermal_conductivity": {"method": "Calculated by the harmonic theory of Allen and Feldman, in r²SCAN+rVV10 without spin, by our plane-wave PAW DFT code. That relaxed the cell's atoms again at its volume, to 0.003 eV/Å, and found its force constants by perturbation theory, at 500 eV and Γ. They were interpolated to 4×4×4 wavevectors, with the long-ranged forces of the Born charges. A mode's diffusivity sums its couplings to the others by the heat flux, and we gave that sum's delta function a Gaussian's standard deviation of 1.5 meV, which is four spacings of the lower half of the modes. The modes have Bose–Einstein statistics, and the structure is frozen at every temperature. Anharmonicity, the long free paths of sound waves, any electrons' heat and a film's interfaces are left out.", "known_error": "It usually reads low, and it failed its check on films. For about 55 bulk oxide glasses at room temperature, it gave a median 0.8 of the measured value, and 0.65 to 1.1 for eight in ten. About a quarter of those were measured as diffusivities, which we multiplied by our own heat capacities. For 19 oxide and nitride films the median was 0.8 too, but that range was 0.5 to 1.6, and it predicted the changes between one laboratory's films no better than assuming none. In–Zn and In–Ga–Zn oxides read 0.45 to 0.75, and no oxide of Hf or Zr could be checked. Other temperatures are nearly unchecked, and the cold values can be much lower still, as Si₃N₄'s was at 100 K.", "at_300_k_w_per_m_k": 0.984, "along_x_y_and_z_at_300_k_w_per_m_k": [1.1, 0.939, 0.911], "by_temperature_w_per_m_k": {"100 K": 0.459, "150 K": 0.66, "200 K": 0.803, "250 K": 0.907, "300 K": 0.984, "400 K": 1.09, "500 K": 1.15, "600 K": 1.19}}, "dielectric_response": {"method": "Perturbation theory in r²SCAN+rVV10 by our DFT code, on a shifted 2×2×2 mesh, with the ions' part from the harmonic modes at Γ. One soft mode can dominate that part in a cell.", "known_error": "These weren't themselves checked against measurements. In 356 oxide cells both constants were a median 2% above those of a method in VASP, whose static constant erred by about 25% against measured oxides. That one was 1.6 to 1.8 times too high for five of nine films with much La or Zr, and only 0.4 to 0.6 of the four highest measured constants, those of Nb₂O₅, SrTa₂O₆, LaLuO₃ and a bismuth borate.", "electronic_dielectric_constant": 2.44, "static_dielectric_constant": 5.77, "mean_born_charges_e": {"Al": 2.74, "O": -1.67, "P": 3.56, "Si": 3.11}}, "run_times": ["r²SCAN+rVV10 relaxation, perturbation theory with a field and Allen–Feldman sums in our DFT code (102 atoms): 424 s on 16 vCPUs (AMD EPYC)."]}